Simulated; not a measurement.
{"material": "amorphous Lu₀.₆Hf₀.₄O₁.₂₄N₀.₃₁ on Ge₇Sn", "family": "amorphous insulators on silicon, germanium and other cubic channels", "design": {"channel": "Ge7Sn", "host": "Lu", "guest": "Hf", "share": 0.4, "nitrogen": 0.2}, "what": "one periodic stack of amorphous Lu₀.₆Hf₀.₄O₁.₂₄N₀.₃₁ and Ge₇Sn(001), with two interfaces", "formula": "Hf21Lu31Sn12Ge76N19O76", "method": "A stack is periodic, with two abrupt interfaces on Ge₇Sn(001), and has no native oxide, interlayer, hydrogen or fixed charge. The insulator has just enough extra anions to take the electrons of the faces' cut bonds. The channel is an unstrained, ordered cell of eight atoms, and not a random alloy. The insulator was melted and quenched between the faces by the learned potential PET-MAD, with every mass set to 25 u, under restraints that keep the channel whole, its back bonds free of anions, the anions apart and the film unpolarised. Then r²SCAN relaxed it for up to about eight steps at one k-point, with the channel's inner planes held, and lined up the two sides by the potentials at their atoms. The insulator's edges are medians over 6 cells of the glass alone, which PET-MAD quenched and r²SCAN relaxed. They are from PBE0 with 1/ε∞ of exact exchange, in one snapshot of PET-MAD's zero-point and 300 K vibrations. The channel's edges are HSE06's at r²SCAN's lattice, with the valence edge raised as spin–orbit coupling raises r²SCAN's. The code is our DFT code, but for the channel's lattice and spin–orbit shift and the glass's ε∞, which are VASP's.", "check_against_measurements": {"summary": "This method failed its check, against internal photoemission from one group on 12 channels and photoemission from seven groups on silicon. Between channels, a change in the insulator's conduction edge over the channel's valence edge was 0.68 eV off (root mean square), where 0.5 was allowed and predicting no change gives 0.70. A change of insulator was 0.69 eV off for electrons, against 0.64, and 0.87 for holes, against 0.92. Without silica, both were about twice as far off as predicting no change. Against internal photoemission, the conduction edges of insulators other than silica lay 0.5 eV too low on silicon, on average, and 0.5 eV too high on germanium. Barriers for holes were 0.7 eV too high on average, and Al₂O₃'s and HfO₂'s on silicon 0.9 to 2.3 eV too high. Nine of the alloy channels weren't compared, SiGe among them. The channel's gap, which the barrier for electrons subtracts, is unchecked, as are the density, the permittivity and the bonds.", "properties": {}}, "caveats": ["The potential feels no long-range field, and it sets where the ions near the interface end up, and so the interface's dipole. Melting eight pairs again in r²SCAN moved their mean barriers by up to 0.7 eV, and the standard errors leave that out.", "A stack has a gap if r²SCAN gives it over 0.3 eV at its one k-point. The others are averaged in, and the mean is unsound if they are the majority.", "By our own rule, a cell is partly crystallised if its cations' strongest Bragg peak is over half a perfect crystal's. Glassy ones have 0.15 to 0.4 of it, and some lie between.", "The hybrid's gaps of these glasses can miss those of real films by about 2 eV either way. Silica's is 9.9 eV against a measured 8.9 (Afanas'ev and Stesmans, 2000)."], "caution": "Some of these results are doubtful; see the notes after them.", "this_stack": {"electron_barrier_ev": 2.621, "hole_barrier_ev": 1.942, "r2scan_gap_at_one_k_point_ev": 0.047}, "mean_of_all_stacks": {"electron_barrier_ev": 2.989, "hole_barrier_ev": 1.572, "percent_with_a_gap": 50.0}, "partly_crystallised": false, "strongest_bragg_peak_of_the_cations": 0.332, "mean_atom_of_the_channel_faces": {"bonds_to_insulator_anions": 1.75, "bonds_to_insulator_cations": 0.0, "bonds_along_the_face": 0.125, "share_with_under_four_bonds": 0.125}, "largest_force_left_ev_angstrom": 0.432, "quench_ps": 13.8, "structure_from_learned_potential": {"lattice_angstrom": [[11.592, 0.0, 0.0], [0.0, 11.592, 0.0], [0.0, 0.0, 31.973]], "sites_fractional": [["Ge", 0.0238, 0.0244, 0.4671], ["Ge", 0.2282, 0.2275, 0.4615], ["Ge", 0.0599, 0.5174, 0.464], ["Ge", 0.2363, 0.7315, 0.4728], ["Ge", 0.5357, 0.0015, 0.476], ["Ge", 0.716, 0.2127, 0.4567], ["Ge", 0.5192, 0.5068, 0.4459], ["Ge", 0.7173, 0.7212, 0.4499], ["Ge", 0.1327, 0.3707, 0.4115], ["Sn", 0.3952, 0.1127, 0.4187], ["Ge", 0.1252, 0.8717, 0.4194], ["Sn", 0.3669, 0.6394, 0.4105], ["Ge", 0.6296, 0.3638, 0.4067], ["Sn", 0.882, 0.1208, 0.4106], ["Ge", 0.6161, 0.883, 0.4118], ["Sn", 0.8932, 0.6152, 0.4142], ["Ge", 0.0051, 0.2572, 0.3637], ["Ge", 0.2495, 0.9955, 0.3688], ["Ge", 0.0062, 0.757, 0.366], ["Ge", 0.2473, 0.4964, 0.364], ["Ge", 0.4988, 0.2488, 0.3634], ["Ge", 0.7472, 0.9936, 0.3639], ["Ge", 0.5037, 0.7592, 0.3629], ["Ge", 0.7544, 0.4947, 0.3643], ["Ge", 0.125, 0.125, 0.3187], ["Ge", 0.375, 0.375, 0.3187], ["Ge", 0.125, 0.625, 0.3187], ["Ge", 0.375, 0.875, 0.3187], ["Ge", 0.625, 0.125, 0.3187], ["Ge", 0.875, 0.375, 0.3187], ["Ge", 0.625, 0.625, 0.3187], ["Ge", 0.875, 0.875, 0.3187], ["Ge", 0.0041, 0.9959, 0.2749], ["Ge", 0.2459, 0.2541, 0.2749], ["Ge", 0.0041, 0.4959, 0.2749], ["Ge", 0.2459, 0.7541, 0.2749], ["Ge", 0.5041, 0.9959, 0.2749], ["Ge", 0.7459, 0.2541, 0.2749], ["Ge", 0.5041, 0.4959, 0.2749], ["Ge", 0.7459, 0.7541, 0.2749], ["Ge", 0.125, 0.375, 0.2281], ["Sn", 0.375, 0.125, 0.2281], ["Ge", 0.125, 0.875, 0.2281], ["Sn", 0.375, 0.625, 0.2281], ["Ge", 0.625, 0.375, 0.2281], ["Sn", 0.875, 0.125, 0.2281], ["Ge", 0.625, 0.875, 0.2281], ["Sn", 0.875, 0.625, 0.2281], ["Ge", 0.0041, 0.2541, 0.1813], ["Ge", 0.2459, 0.9959, 0.1813], ["Ge", 0.0041, 0.7541, 0.1813], ["Ge", 0.2459, 0.4959, 0.1813], ["Ge", 0.5041, 0.2541, 0.1813], ["Ge", 0.7459, 0.9959, 0.1813], ["Ge", 0.5041, 0.7541, 0.1813], ["Ge", 0.7459, 0.4959, 0.1813], ["Ge", 0.125, 0.125, 0.1375], ["Ge", 0.375, 0.375, 0.1375], ["Ge", 0.125, 0.625, 0.1375], ["Ge", 0.375, 0.875, 0.1375], ["Ge", 0.625, 0.125, 0.1375], ["Ge", 0.875, 0.375, 0.1375], ["Ge", 0.625, 0.625, 0.1375], ["Ge", 0.875, 0.875, 0.1375], ["Ge", 0.0087, 0.9935, 0.0914], ["Ge", 0.2378, 0.264, 0.0898], ["Ge", 0.9934, 0.5041, 0.0942], ["Ge", 0.2519, 0.7476, 0.0921], ["Ge", 0.4913, 0.0112, 0.0943], ["Ge", 0.7564, 0.2455, 0.0945], ["Ge", 0.495, 0.5009, 0.0931], ["Ge", 0.7371, 0.7649, 0.0943], ["Ge", 0.105, 0.3895, 0.0435], ["Sn", 0.3515, 0.1199, 0.0407], ["Ge", 0.1289, 0.8656, 0.0445], ["Sn", 0.3731, 0.6236, 0.0384], ["Ge", 0.6241, 0.3713, 0.0554], ["Sn", 0.9023, 0.1404, 0.0429], ["Ge", 0.6178, 0.8942, 0.0511], ["Sn", 0.8662, 0.64, 0.0473], ["Ge", 0.9757, 0.2993, 0.9857], ["Ge", 0.2691, 0.9461, 0.9906], ["Ge", 0.0171, 0.7327, 0.9966], ["Ge", 0.1687, 0.5634, 0.0017], ["Ge", 0.5349, 0.2253, 0.0116], ["Ge", 0.7355, 0.0277, 0.0058], ["Ge", 0.5004, 0.7864, 0.001], ["Ge", 0.7492, 0.4813, 0.0086], ["O", 0.1473, 0.473, 0.7857], ["O", 0.3105, 0.0573, 0.7653], ["O", 0.7002, 0.7432, 0.5803], ["N", 0.2239, 0.9885, 0.9399], ["O", 0.9682, 0.1225, 0.6557], ["O", 0.2915, 0.6943, 0.7901], ["O", 0.8891, 0.3442, 0.8173], ["O", 0.6715, 0.4507, 0.7956], ["O", 0.72, 0.6963, 0.7099], ["N", 0.9971, 0.4643, 0.5107], ["O", 0.9183, 0.924, 0.8618], ["Lu", 0.3592, 0.7184, 0.5825], ["Lu", 0.8349, 0.6114, 0.602], ["N", 0.6136, 0.6135, 0.4709], ["N", 0.1648, 0.6062, 0.4955], ["Lu", 0.4107, 0.1912, 0.6196], ["O", 0.6279, 0.25, 0.7171], ["Lu", 0.1229, 0.0937, 0.7963], ["O", 0.1092, 0.857, 0.6573], ["Lu", 0.6104, 0.4021, 0.5929], ["N", 0.6758, 0.5195, 0.8777], ["O", 0.7016, 0.9944, 0.8756], ["O", 0.799, 0.2715, 0.4984], ["Lu", 0.7606, 0.312, 0.7636], ["Lu", 0.1675, 0.1471, 0.9111], ["Lu", 0.3015, 0.4697, 0.905], ["O", 0.3058, 0.2807, 0.9094], ["Hf", 0.3253, 0.8889, 0.792], ["Lu", 0.2355, 0.4579, 0.6459], ["Lu", 0.8313, 0.5281, 0.8322], ["O", 0.3052, 0.8341, 0.8545], ["O", 0.7522, 0.7629, 0.5029], ["Hf", 0.0689, 0.6984, 0.6395], ["Hf", 0.6851, 0.1907, 0.6584], ["O", 0.3003, 0.0688, 0.867], ["O", 0.1132, 0.054, 0.7167], ["O", 0.8216, 0.3232, 0.6641], ["O", 0.3054, 0.838, 0.7276], ["O", 0.5629, 0.0784, 0.6335], ["O", 0.1997, 0.6425, 0.6023], ["Lu", 0.3311, 0.6394, 0.7212], ["Hf", 0.2707, 0.1659, 0.7158], ["O", 0.1485, 0.9085, 0.7932], ["O", 0.542, 0.6966, 0.8138], ["O", 0.9689, 0.2225, 0.5658], ["O", 0.6636, 0.5158, 0.9631], ["O", 0.3884, 0.4665, 0.8424], ["Lu", 0.4288, 0.9081, 0.6816], ["N", 0.6396, 0.1419, 0.9834], ["Lu", 0.0285, 0.3776, 0.7419], ["O", 0.7729, 0.9716, 0.5775], ["Lu", 0.1151, 0.8631, 0.7259], ["N", 0.1391, 0.1152, 0.4896], ["O", 0.7617, 0.0595, 0.6938], ["O", 0.2212, 0.4415, 0.5768], ["Lu", 0.7483, 0.3984, 0.9207], ["Hf", 0.8922, 0.682, 0.7274], ["O", 0.7257, 0.2486, 0.592], ["N", 0.4723, 0.5803, 0.5581], ["Lu", 0.1275, 0.0362, 0.6366], ["Hf", 0.665, 0.1147, 0.9173], ["O", 0.3293, 0.3, 0.6714], ["N", 0.9815, 0.7077, 0.5784], ["Hf", 0.9275, 0.0677, 0.7161], ["O", 0.9166, 0.2289, 0.7392], ["Lu", 0.8017, 0.1237, 0.5434], ["Lu", 0.3144, 0.3677, 0.7892], ["O", 0.0816, 0.3701, 0.6775], ["O", 0.0471, 0.7095, 0.7609], ["Lu", 0.6338, 0.6136, 0.7643], ["Lu", 0.9222, 0.8404, 0.801], ["Hf", 0.9871, 0.294, 0.6309], ["O", 0.1752, 0.2531, 0.76], ["O", 0.9294, 0.989, 0.5104], ["O", 0.4196, 0.5205, 0.6682], ["O", 0.3116, 0.0585, 0.6646], ["O", 0.776, 0.9844, 0.9527], ["Hf", 0.1368, 0.6281, 0.8088], ["Hf", 0.6289, 0.6369, 0.5348], ["Lu", 0.0342, 0.6055, 0.9047], ["Lu", 0.6128, 0.9125, 0.6009], ["N", 0.871, 0.4919, 0.7394], ["O", 0.6759, 0.5448, 0.6349], ["Hf", 0.9528, 0.2946, 0.8753], ["Lu", 0.3177, 0.9749, 0.5386], ["N", 0.9118, 0.6288, 0.6653], ["Lu", 0.7037, 0.894, 0.7196], ["Hf", 0.3642, 0.4327, 0.5376], ["O", 0.4509, 0.3328, 0.5742], ["Hf", 0.4837, 0.3748, 0.7027], ["N", 0.3941, 0.8649, 0.9708], ["O", 0.6074, 0.8374, 0.661], ["O", 0.3259, 0.1428, 0.564], ["N", 0.919, 0.4597, 0.8931], ["Lu", 0.5631, 0.4022, 0.8442], ["Lu", 0.8062, 0.0709, 0.8269], ["Hf", 0.7905, 0.4847, 0.6833], ["Lu", 0.8729, 0.3788, 0.543], ["O", 0.1484, 0.222, 0.6165], ["Lu", 0.3947, 0.6683, 0.8514], ["O", 0.2006, 0.5931, 0.8681], ["O", 0.731, 0.5068, 0.5527], ["O", 0.3994, 0.4761, 0.7485], ["O", 0.4782, 0.9597, 0.814], ["Hf", 0.082, 0.5536, 0.5578], ["N", 0.6513, 0.1019, 0.4905], ["O", 0.244, 0.306, 0.5106], ["N", 0.966, 0.7563, 0.9436], ["O", 0.4334, 0.8949, 0.5807], ["O", 0.7329, 0.7561, 0.8895], ["N", 0.843, 0.3794, 0.9825], ["O", 0.4451, 0.2495, 0.8224], ["O", 0.4126, 0.7387, 0.6475], ["O", 0.4095, 0.2481, 0.742], ["Lu", 0.616, 0.8517, 0.8392], ["Hf", 0.1543, 0.1886, 0.553], ["Lu", 0.5196, 0.1136, 0.7724], ["O", 0.5007, 0.7911, 0.892], ["O", 0.504, 0.6995, 0.7245], ["O", 0.2901, 0.7979, 0.5196], ["O", 0.5374, 0.9779, 0.7276], ["N", 0.0308, 0.2513, 0.9371], ["O", 0.6255, 0.4873, 0.7099], ["O", 0.7418, 0.9209, 0.7926], ["O", 0.0798, 0.1858, 0.853], ["O", 0.4419, 0.5784, 0.9138], ["Hf", 0.4201, 0.1868, 0.8785], ["O", 0.1683, 0.5234, 0.9477], ["Hf", 0.846, 0.8625, 0.9123], ["O", 0.1762, 0.6091, 0.6833], ["O", 0.9874, 0.6609, 0.8418], ["Hf", 0.6049, 0.646, 0.9176], ["O", 0.5539, 0.3094, 0.6469], ["O", 0.5816, 0.2698, 0.8977], ["Lu", 0.8684, 0.8414, 0.5454], ["O", 0.8041, 0.2123, 0.892], ["O", 0.497, 0.0537, 0.9098], ["O", 0.4476, 0.4225, 0.4838], ["O", 0.8039, 0.6861, 0.7883], ["Hf", 0.3689, 0.9242, 0.9038], ["O", 0.6799, 0.1789, 0.8003], ["N", 0.9658, 0.4571, 0.5985], ["O", 0.1502, 0.0151, 0.5713], ["N", 0.9115, 0.8715, 0.7258], ["O", 0.9499, 0.0412, 0.7848], ["Hf", 0.5606, 0.6576, 0.6681], ["O", 0.6176, 0.7394, 0.9713]]}, "structure_after_r2scan": {"lattice_angstrom": [[11.592, 0.0, 0.0], [0.0, 11.592, 0.0], [0.0, 0.0, 31.973]], "sites_fractional": [["Ge", 0.0172, 0.0226, 0.4657], ["Ge", 0.2208, 0.2297, 0.4636], ["Ge", 0.0519, 0.5271, 0.4605], ["Ge", 0.2335, 0.738, 0.4616], ["Ge", 0.5361, 0.0062, 0.4802], ["Ge", 0.7205, 0.2164, 0.4574], ["Ge", 0.5186, 0.5052, 0.4459], ["Ge", 0.709, 0.7195, 0.4508], ["Ge", 0.1294, 0.3752, 0.4103], ["Sn", 0.3906, 0.1133, 0.4188], ["Ge", 0.1222, 0.8772, 0.4134], ["Sn", 0.3699, 0.6333, 0.406], ["Ge", 0.6293, 0.3627, 0.4059], ["Sn", 0.8788, 0.1192, 0.4085], ["Ge", 0.6095, 0.8855, 0.4121], ["Sn", 0.8846, 0.6211, 0.4108], ["Ge", 0.0048, 0.2565, 0.3634], ["Ge", 0.2494, 0.9988, 0.367], ["Ge", 0.005, 0.7578, 0.3636], ["Ge", 0.2458, 0.4942, 0.3621], ["Ge", 0.4974, 0.247, 0.3635], ["Ge", 0.7433, 0.9904, 0.3638], ["Ge", 0.5057, 0.76, 0.362], ["Ge", 0.7516, 0.4933, 0.3634], ["Ge", 0.125, 0.125, 0.3187], ["Ge", 0.375, 0.375, 0.3187], ["Ge", 0.125, 0.625, 0.3187], ["Ge", 0.375, 0.875, 0.3187], ["Ge", 0.625, 0.125, 0.3187], ["Ge", 0.875, 0.375, 0.3187], ["Ge", 0.625, 0.625, 0.3187], ["Ge", 0.875, 0.875, 0.3187], ["Ge", 0.0041, 0.9959, 0.2749], ["Ge", 0.2459, 0.2541, 0.2749], ["Ge", 0.0041, 0.4959, 0.2749], ["Ge", 0.2459, 0.7541, 0.2749], ["Ge", 0.5041, 0.9959, 0.2749], ["Ge", 0.7459, 0.2541, 0.2749], ["Ge", 0.5041, 0.4959, 0.2749], ["Ge", 0.7459, 0.7541, 0.2749], ["Ge", 0.125, 0.375, 0.2281], ["Sn", 0.375, 0.125, 0.2281], ["Ge", 0.125, 0.875, 0.2281], ["Sn", 0.375, 0.625, 0.2281], ["Ge", 0.625, 0.375, 0.2281], ["Sn", 0.875, 0.125, 0.2281], ["Ge", 0.625, 0.875, 0.2281], ["Sn", 0.875, 0.625, 0.2281], ["Ge", 0.0041, 0.2541, 0.1813], ["Ge", 0.2459, 0.9959, 0.1813], ["Ge", 0.0041, 0.7541, 0.1813], ["Ge", 0.2459, 0.4959, 0.1813], ["Ge", 0.5041, 0.2541, 0.1813], ["Ge", 0.7459, 0.9959, 0.1813], ["Ge", 0.5041, 0.7541, 0.1813], ["Ge", 0.7459, 0.4959, 0.1813], ["Ge", 0.125, 0.125, 0.1375], ["Ge", 0.375, 0.375, 0.1375], ["Ge", 0.125, 0.625, 0.1375], ["Ge", 0.375, 0.875, 0.1375], ["Ge", 0.625, 0.125, 0.1375], ["Ge", 0.875, 0.375, 0.1375], ["Ge", 0.625, 0.625, 0.1375], ["Ge", 0.875, 0.875, 0.1375], ["Ge", 0.0117, 0.9914, 0.0917], ["Ge", 0.2398, 0.2604, 0.09], ["Ge", 0.9936, 0.502, 0.094], ["Ge", 0.2533, 0.746, 0.0921], ["Ge", 0.4946, 0.01, 0.0937], ["Ge", 0.7577, 0.243, 0.0949], ["Ge", 0.4963, 0.4987, 0.0937], ["Ge", 0.7399, 0.762, 0.0947], ["Ge", 0.1091, 0.3869, 0.0447], ["Sn", 0.3501, 0.1161, 0.0392], ["Ge", 0.1305, 0.8629, 0.0446], ["Sn", 0.3761, 0.6208, 0.0385], ["Ge", 0.6271, 0.3714, 0.0563], ["Sn", 0.9016, 0.1355, 0.0434], ["Ge", 0.6186, 0.8885, 0.0515], ["Sn", 0.8664, 0.6374, 0.0466], ["Ge", 0.9809, 0.2939, 0.9877], ["Ge", 0.2716, 0.9383, 0.9913], ["Ge", 0.0195, 0.7282, 0.997], ["Ge", 0.1717, 0.5594, 0.0032], ["Ge", 0.5435, 0.2143, 0.016], ["Ge", 0.7374, 0.0205, 0.0067], ["Ge", 0.504, 0.7801, 0.0012], ["Ge", 0.754, 0.4746, 0.0094], ["O", 0.1465, 0.4598, 0.7869], ["O", 0.3148, 0.0445, 0.768], ["O", 0.7089, 0.7297, 0.582], ["N", 0.2243, 0.9766, 0.94], ["O", 0.9837, 0.1189, 0.6549], ["O", 0.2889, 0.6839, 0.7912], ["O", 0.8958, 0.3379, 0.8181], ["O", 0.6686, 0.4353, 0.7963], ["O", 0.7216, 0.6946, 0.7128], ["N", 0.9963, 0.4747, 0.5077], ["O", 0.9164, 0.9088, 0.8619], ["Lu", 0.3728, 0.6741, 0.5944], ["Lu", 0.8477, 0.5921, 0.6078], ["N", 0.6136, 0.6068, 0.4719], ["N", 0.1526, 0.6258, 0.487], ["Lu", 0.4127, 0.1726, 0.6189], ["O", 0.6744, 0.288, 0.7096], ["Lu", 0.1227, 0.0878, 0.7981], ["O", 0.1112, 0.8522, 0.6598], ["Lu", 0.6053, 0.3975, 0.5941], ["N", 0.6781, 0.5052, 0.8794], ["O", 0.7013, 0.9765, 0.8782], ["O", 0.8124, 0.2674, 0.4973], ["Lu", 0.7691, 0.2929, 0.7712], ["Lu", 0.1705, 0.1375, 0.9129], ["Lu", 0.2988, 0.4568, 0.9068], ["O", 0.3087, 0.2705, 0.9129], ["Hf", 0.316, 0.8726, 0.7952], ["Lu", 0.2388, 0.4268, 0.6437], ["Lu", 0.8308, 0.5179, 0.8359], ["O", 0.2978, 0.8205, 0.8571], ["O", 0.7506, 0.7583, 0.5026], ["Hf", 0.0802, 0.6977, 0.6368], ["Hf", 0.6937, 0.18, 0.6521], ["O", 0.3043, 0.0596, 0.8676], ["O", 0.1178, 0.0461, 0.7171], ["O", 0.8298, 0.3126, 0.6509], ["O", 0.3007, 0.8284, 0.7295], ["O", 0.5649, 0.0632, 0.6308], ["O", 0.1969, 0.6987, 0.5879], ["Lu", 0.3298, 0.6345, 0.7174], ["Hf", 0.2815, 0.1522, 0.7184], ["O", 0.1422, 0.9008, 0.7948], ["O", 0.5421, 0.6765, 0.8179], ["O", 0.9731, 0.2112, 0.5662], ["O", 0.6644, 0.5051, 0.9644], ["O", 0.3835, 0.4577, 0.842], ["Lu", 0.4332, 0.8968, 0.6868], ["N", 0.6448, 0.1375, 0.9841], ["Lu", 0.0299, 0.3707, 0.7412], ["O", 0.7707, 0.9648, 0.5768], ["Lu", 0.1073, 0.8541, 0.7282], ["N", 0.1247, 0.1207, 0.4872], ["O", 0.7681, 0.0562, 0.6908], ["O", 0.2507, 0.4881, 0.5765], ["Lu", 0.7462, 0.3826, 0.9225], ["Hf", 0.8928, 0.6608, 0.7245], ["O", 0.7163, 0.2292, 0.5887], ["N", 0.4955, 0.5519, 0.5598], ["Lu", 0.1351, 0.0245, 0.6412], ["Hf", 0.6671, 0.1013, 0.9185], ["O", 0.332, 0.2797, 0.6725], ["N", 0.9749, 0.698, 0.5762], ["Hf", 0.9319, 0.0647, 0.7162], ["O", 0.9167, 0.2288, 0.7349], ["Lu", 0.8051, 0.1167, 0.5438], ["Lu", 0.3141, 0.3595, 0.7894], ["O", 0.0873, 0.3601, 0.6782], ["O", 0.0477, 0.6906, 0.7591], ["Lu", 0.6369, 0.6057, 0.7684], ["Lu", 0.9177, 0.8153, 0.8027], ["Hf", 0.9985, 0.2907, 0.63], ["O", 0.1814, 0.2419, 0.7597], ["O", 0.9275, 0.9786, 0.5082], ["O", 0.4226, 0.4978, 0.6605], ["O", 0.3173, 0.0452, 0.6653], ["O", 0.7771, 0.9744, 0.954], ["Hf", 0.1359, 0.6144, 0.8095], ["Hf", 0.6434, 0.6225, 0.537], ["Lu", 0.0345, 0.5946, 0.9062], ["Lu", 0.6154, 0.896, 0.6023], ["N", 0.8668, 0.4791, 0.7352], ["O", 0.6831, 0.5296, 0.6394], ["Hf", 0.9553, 0.2836, 0.8775], ["Lu", 0.313, 0.937, 0.5475], ["N", 0.9319, 0.6346, 0.665], ["Lu", 0.7138, 0.8906, 0.7219], ["Hf", 0.3722, 0.4211, 0.5383], ["O", 0.4497, 0.3137, 0.5741], ["Hf", 0.4813, 0.3682, 0.701], ["N", 0.3962, 0.8573, 0.9713], ["O", 0.6102, 0.8284, 0.6631], ["O", 0.3302, 0.114, 0.5613], ["N", 0.92, 0.4484, 0.8942], ["Lu", 0.5598, 0.3963, 0.8464], ["Lu", 0.8071, 0.0513, 0.8288], ["Hf", 0.7605, 0.4354, 0.6888], ["Lu", 0.8887, 0.3747, 0.5429], ["O", 0.1694, 0.2389, 0.6112], ["Lu", 0.3911, 0.6564, 0.8537], ["O", 0.1988, 0.5782, 0.8688], ["O", 0.7398, 0.4892, 0.5552], ["O", 0.3768, 0.4619, 0.742], ["O", 0.4738, 0.9354, 0.8167], ["Hf", 0.0879, 0.5705, 0.5539], ["N", 0.6552, 0.1041, 0.4892], ["O", 0.2428, 0.2992, 0.514], ["N", 0.9654, 0.7476, 0.9439], ["O", 0.4402, 0.8482, 0.5817], ["O", 0.7339, 0.7399, 0.8903], ["N", 0.847, 0.3722, 0.9832], ["O", 0.4434, 0.2387, 0.8248], ["O", 0.4141, 0.7219, 0.6565], ["O", 0.4286, 0.2323, 0.7414], ["Lu", 0.6162, 0.8336, 0.842], ["Hf", 0.1568, 0.1663, 0.5535], ["Lu", 0.5105, 0.09, 0.7797], ["O", 0.4976, 0.778, 0.8936], ["O", 0.5025, 0.6908, 0.7287], ["O", 0.3026, 0.817, 0.5001], ["O", 0.5447, 0.9765, 0.7291], ["N", 0.0319, 0.2417, 0.9386], ["O", 0.604, 0.4961, 0.7124], ["O", 0.7407, 0.9024, 0.7945], ["O", 0.0872, 0.1833, 0.8541], ["O", 0.4432, 0.5614, 0.914], ["Hf", 0.4222, 0.1779, 0.8816], ["O", 0.1693, 0.516, 0.9493], ["Hf", 0.8434, 0.8511, 0.9132], ["O", 0.1933, 0.596, 0.6702], ["O", 0.9883, 0.6518, 0.8426], ["Hf", 0.6055, 0.6314, 0.9195], ["O", 0.5535, 0.2898, 0.6468], ["O", 0.5848, 0.2582, 0.8987], ["Lu", 0.8653, 0.8303, 0.5471], ["O", 0.8066, 0.1961, 0.8908], ["O", 0.4995, 0.0431, 0.9111], ["O", 0.4375, 0.4219, 0.481], ["O", 0.8038, 0.6678, 0.7913], ["Hf", 0.3702, 0.9132, 0.9048], ["O", 0.6792, 0.155, 0.799], ["N", 0.9952, 0.4539, 0.5953], ["O", 0.1449, 0.001, 0.5748], ["N", 0.9123, 0.8705, 0.7288], ["O", 0.9474, 0.0525, 0.7851], ["Hf", 0.5743, 0.6508, 0.6742], ["O", 0.6212, 0.7321, 0.9712]]}, "definitions": "The barrier for holes is the channel's valence edge less the insulator's, and that for electrons is the insulator's conduction edge less the channel's. By our own rule, the glass's valence edge passes over one filled level for every 20 anions, which in oxides usually puts it 0.2 to 0.7 eV under the highest, and with nitrogen can put it further. Its conduction edge passes over up to as many empty levels that are spread over fewer than ten atoms.", "notes_on_the_results": {"caveats": ["The channel has next to no gap in this calculation, and any that the real one has would lower the barrier for electrons."]}, "run_times": ["r²SCAN and HSE06 on the channel's crystal in our DFT code (8 atoms): 55 s on 16 vCPUs (Intel Xeon).", "melt, quench and vibrations of the glass with PET-MAD, 6 runs (102 atoms): 1,607 to 2,399 s each on 4 vCPUs (AMD EPYC).", "r²SCAN relaxation of the glass in our DFT code, 6 runs (102 atoms): 269 to 1,054 s each on 16 vCPUs (AMD EPYC).", "levels of the glass in our DFT code, once with HSE06 and twice with dielectric-dependent PBE0, 6 runs (102 atoms): 591 to 1,248 s each on 16 vCPUs (AMD EPYC, Intel Xeon).", "melt and quench of the insulator on the channel with PET-MAD, 10 runs (235 atoms): 944 to 1,644 s each on 16 vCPUs (AMD EPYC).", "r²SCAN relaxation of the stack in our DFT code, 10 runs (235 atoms): 434 to 1,047 s each on 16 vCPUs (AMD EPYC, Intel Xeon)."]}